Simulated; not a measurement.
{"formula": "FeCoGe4", "space_group": "I4/mcm", "property": "electric field gradients and quadrupole couplings", "method": {"name": "r²SCAN", "program": "dft", "known_error": "In our tests on 74 crystals, none a known magnet or with a U, 83 quadrupole couplings lay typically 10% from the measured ones, but small ones can be far off, and in four salts with nearly degenerate d orbitals Fe's Mössbauer splittings were mostly 1.6 to 3 times too large."}, "notes": ["The gradients are for atoms at rest. Vzz is the tensor's principal value of largest size. A coupling is the size of eQVzz/h, for the isotope's tabulated quadrupole moment Q (Stone, IAEA, INDC(NDS)-0833, 2021).", "The gradients are those of the magnetic state, whose order, uneven filling of the orbitals or slight distortion can give a site a gradient or an asymmetry that the structure's symmetry forbids. Where it makes a site's atoms differ, the largest is given. An NQR line leaves out the hyperfine field of that order, which would split it.", "The remaining notes are on the crystal's structure and ground state.", "r²SCAN puts the magnetic metals Cr, Fe and Co too low in energy beside many of their compounds, so one that has been made can seem unstable, most of all where that element is among its competing phases.", "r²SCAN can give a metal moments that are too large, or that the real one lacks, and can choose the wrong order."], "caution": "Some of these results are doubtful; see the notes after them.", "structure": {"cell": {"a": 5.775, "c": 10.34}, "sites": [["Fe", "4c", 0, 0, 0], ["Co", "4a", 0, 0, 0.25], ["Ge", "16l", 0.1566, 0.6566, 0.1324]], "relaxed_in": "r²SCAN", "starting_structure": "a calculated one from the Alexandria database"}, "values": {"sites": {"Fe": {"Vzz_1e21_V_per_m2": 2.28, "asymmetry": 0.0}, "Co": {"Vzz_1e21_V_per_m2": -2.23, "asymmetry": 0.0, "Vzz_axis": "along c (towards a neighbouring Fe)", "isotope": "59Co", "quadrupole_coupling_size_MHz": 22.6, "highest_NQR_line_MHz": 4.85}, "Ge": {"Vzz_1e21_V_per_m2": -5.32, "asymmetry": 0.71, "isotope": "73Ge", "quadrupole_coupling_size_MHz": 25.2, "highest_NQR_line_MHz": 4.03}}}, "ground_state": {"method": "r²SCAN", "program": "dft", "energy_above_hull_meV_per_atom": 201, "magnetic_order": "antiferromagnetic"}, "notes_on_the_results": {"notes": ["By Löwdin's projections, Co's d orbitals hold 8.01 electrons, and dxy + dx²−y² − (dxz + dyz)/2 − dz² is −0.04, with z along the axis of Vzz. These counts move charge from anions to cations, so they compare only between sites with like neighbours, and to about 0.03 electron. A positive imbalance makes Vzz more positive, but uneven p orbitals, which aren't counted, often outweigh it.", "At Fe and Ge, a coarser mesh of k-points may change the gradient by up to a quarter, or by 0.04 × 10²¹ V/m² where it is small."]}, "run_times": {"this_property": ["r²SCAN single point with electric field gradients, 2 runs (12 atoms, spin-polarised): 32 s (600 k-points) and 66 s (1,024 k-points) on 16 vCPUs (AMD EPYC).", "r²SCAN single point (12 atoms, 600 k-points, spin-polarised): 40 s on 16 vCPUs (AMD EPYC).", "Together these used 37 vCPU-minutes."]}}